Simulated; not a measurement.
{"formula": "ZnWO4", "space_group": "P2/c", "property": "sound speeds, the Debye temperature, and rough estimates of the thermal conductivity", "method": {"name": "Christoffel's equation for sound, starting from the crystal as relaxed in PBE", "program": "dft", "run_in": "PBE", "by_quantity": ["Debye temperature, longitudinal speed of sound, transverse speed of sound: PBE, from the elastic constants"], "in_general": "The elastic constants, from strained cells in the ground state's own method, give the speeds and the Debye temperature. Cahill's model gives the conductivity of a glass, and Slack's formula a rough one for the crystal, with no scattering calculated and the anharmonicity guessed from Poisson's ratio. In our test on 51 measured crystals, with r²SCAN's elastic constants, Slack's was typically off by a factor of 2.6, either way. The ground state's own program gives the stresses. Our own scripts fit the elastic constants to them, and apply the published formulas."}, "structure": {"cell": {"a": 4.733, "b": 5.826, "c": 4.956, "beta": 90.93}, "sites": [["Zn", "2e", 0, 0.183, 0.25], ["W", "2f", 0.5, 0.6812, 0.25], ["O", "4g", 0.2447, 0.1275, 0.5964], ["O", "4g", 0.285, 0.3944, 0.0623]], "relaxed_in": "PBE", "starting_structure": "a measured one from the Crystallography Open Database"}, "values": {"longitudinal_sound_speed_of_a_polycrystal_in_km/s": 4.9, "shear_sound_speed_of_a_polycrystal_in_km/s": 2.29, "Debye_mean_of_the_sound_speeds_in_km/s": 2.52, "highest_sound_speed_in_any_direction_in_km/s": 5.93, "lowest_sound_speed_in_any_direction_in_km/s": 1.27, "acoustic_impedance_of_a_polycrystal_in_MRayl": 37.3, "Debye_temperature_from_the_elastic_constants_in_K": 334, "least_lattice_thermal_conductivity_at_300_K_by_Cahill's_model_in_W/(m_K)": 0.93, "lattice_thermal_conductivity_at_300_K_by_Slack's_formula_in_W/(m_K)": 1.7}, "notes_on_the_results": {"notes": ["Sound, from the elastic constants by the DFT code's PBE: in a polycrystal 4.90 km/s lengthwise and 2.29 in shear, from a bulk modulus of 129 GPa, a shear modulus of 40.0 GPa and a density of 7.61 g/cm³. Its acoustic impedance is 37.3 MRayl.", "The three waves' speeds in km/s are 5.25, 2.75 and 1.27 along a; 4.61, 2.66 and 1.27 along b; 5.91, 2.79 and 2.66 along c. Over all directions they range from 1.27 to 5.93.", "Debye temperature: 334 K, from a mean speed of 2.52 km/s, which is over the single crystal's directions and weights the slowest waves most.", "Cahill's model gives 0.93 W/(m K) at 300 K for the conductivity that its lattice would have as a glass, which is roughly the least that it could have.", "Slack's formula gives 1.7 W/(m K) at 300 K, for 12 atoms in the primitive cell and a Grüneisen parameter of 2.22, which is only guessed from Poisson's ratio, 0.36. No scattering of phonons was calculated."]}, "run_times": {"this_calculation": ["PBE relaxation in a fixed cell for the elastic constants, 7 runs (12 atoms, 150 k-points): from 11 s (6 steps) to 1.7 min (7 steps) on 16 vCPUs (Intel Xeon), summing to 4.0 min.", "PBE relaxation in a fixed cell for the elastic constants, 2 runs (12 atoms, 150 k-points, 6 steps): 33 to 35 s each on 4 vCPUs (Intel Xeon).", "Together these used 68 vCPU-minutes."]}}